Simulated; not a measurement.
{"formula": "MnFeB", "space_group": "Cmcm", "property": "magnetic moments under pressure", "method": {"name": "r²SCAN, from cells of slightly less and more volume with the shape and atoms relaxed, at 0 K", "program": "dft", "known_error": "In our tests of r²SCAN on three strongly magnetic metals, the net moment's fall with pressure was within 12% of the measured one in two of them, but three times too small in YFe₂, and in 29 crystals whose d ln m/d ln V was 1 or more, another meta-GGA found no magnetic order in half, and typically differed by a factor of two in the rest."}, "notes": ["r²SCAN can give V, Cr or Mn moments that are too large, or that the real metal lacks, and may then make it far too soft. In one test, on ten metals in which a third or more of the atoms were of those elements and had at least 1 μB, three bulk moduli were 24 to 43% below the measured ones, and the rest within 18%.", "The remaining notes are on the crystal's structure and ground state.", "r²SCAN puts the magnetic metals Cr, Fe and Co too low in energy beside many of their compounds, so one that has been made can seem unstable, most of all where that element is among its competing phases.", "r²SCAN can give a metal moments that are too large, or that the real one lacks, and can choose the wrong order."], "structure": {"cell": {"a": 2.908, "b": 13.452, "c": 2.91}, "sites": [["Mn", "4c", 0, 0.0855, 0.25], ["Fe", "4c", 0, 0.2997, 0.25], ["B", "4c", 0, 0.462, 0.25]], "relaxed_in": "r²SCAN", "starting_structure": "a calculated one from the Alexandria database"}, "values": {"log_moment_slope_with_log_volume": 1.16, "hydrostatic_bulk_modulus_GPa": 196}, "ground_state": {"method": "r²SCAN", "program": "dft", "energy_above_hull_meV_per_atom": 47, "magnetic_order": "ferromagnetic"}, "notes_on_the_results": {"notes": ["With 2% less and more volume (steps of 0.02 in ln V), and the shape and atoms relaxed, in the same magnetic order, the pressure changes by +4.15 and −3.71 GPa, which is a bulk modulus of 196 GPa. Each 1% of volume changes a by 0.39%, b by 0.32% and c by 0.29%.", "The integral of the spin density's size, which is 1.80 μB per atom, changes by −2.29% when squeezed and by +2.35% when stretched, so d ln m/d ln V is 1.16. The net moment changes by −0.094 and +0.097 μB per formula unit."]}, "run_times": {"this_property": ["r²SCAN relaxation in a fixed cell, 6 runs (6 atoms, 1,512 k-points, spin-polarised): from 14 s (3 steps) to 22 s (4 steps) on 16 vCPUs (AMD EPYC), summing to 1.8 min."]}}